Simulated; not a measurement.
{"formula": "TlCaCo2Br8", "space_group": "P-1", "property": "refractive index and optical absorption", "method": {"name": "r²SCAN+U+rVV10 by independent particles, moved to HSE06's gap, without excitons, local fields, phonons or spin–orbit coupling", "program": "dft", "known_error": "We have no test on magnets, and in our tests on 54 other crystals with direct gaps over 1.2 eV, it missed the refractive index measured below the gap by 3% on average."}, "notes": ["HSE06 can hold up moments and open a false gap in a compound that is really a metal, as many with one d electron or a mixed valence are.", "The onsets share the error of HSE06's gap. In our tests on 44 magnetic insulators of 3d metals, HSE06 missed the measured gap, mostly an edge of absorption, by 0.7 eV on average, and was usually too wide.", "The remaining notes are on the crystal's structure and ground state.", "In our tests on five chlorides and bromides, the gap in r²SCAN with a U was up to 1.5 eV too narrow.", "r²SCAN+U+rVV10 can choose the wrong magnetic order, or give one to a crystal that really has none.", "With a U, an order of the d orbitals can distort a crystal far more than it really does."], "caution": "Some of these results are doubtful; see the notes after them.", "values": {"refractive_index_at_long_wavelengths": 2.44, "electronic_permittivity": 5.96, "refractive_index_at_589_nm": 1.84, "refractive_index_at_589_nm_by_polarisation": {"at 42° from c": 1.72, "at 29° from b": 1.82, "at 40° from a": 2.0}, "birefringence_at_long_wavelengths": 0.691, "birefringence_at_589_nm": 0.285, "abbe_number": null, "onset_of_direct_absorption_at_1_per_μm_eV": 0.7, "onset_above_band_gap_eV": 0.01, "onset_of_direct_absorption_at_10_per_μm_eV": 0.91, "direct_absorption_at_589_nm_per_μm": 9.2, "efficiency_of_an_ideal_solar_cell_0.5_μm_thick_by_direct_absorption_percent": 22.9}, "structure": {"cell": {"a": 6.709, "b": 6.714, "c": 9.912, "alpha": 92.86, "beta": 105.24, "gamma": 119}, "sites": [["Tl", "1a", 0, 0, 0], ["Ca", "1g", 0, 0.5, 0.5], ["Co", "2i", 0.4836, 0.2351, 0.7519], ["Br", "2i", 0.1041, 0.2148, 0.6862], ["Br", "2i", 0.2103, 0.4223, 0.2966], ["Br", "2i", 0.3964, 0.7341, 0.9933], ["Br", "2i", 0.4634, 0.8876, 0.6604]], "relaxed_in": "r²SCAN+U+rVV10 (U = 2.3 eV on Co)", "starting_structure": "a calculated one from the Alexandria database"}, "ground_state": {"method": "r²SCAN+U+rVV10", "program": "dft", "energy_above_hull_meV_per_atom": 117, "magnetic_order": "antiferromagnetic", "kind_of_order_is_decided_in_this_method": false}, "notes_on_the_results": {"notes": ["Every transition is moved up by 0.52 eV, which makes the least direct gap 0.70 eV, as in HSE06. That is also its band gap, to within 0.02 eV.", "The transition across r²SCAN+U+rVV10's least direct gap is weak: its Kane energy 2|p|²/m is 0.05 eV, as a mean over polarisations. No transition at that point up to 3.0 eV higher has a mean Kane energy of 1 eV.", "The polarisations' onsets lie close together: their spread, from where one reaches 1 per μm to where all do, is 0.03 eV.", "Up to 8 eV, the mean ε₂, smoothed by 0.1 eV, has peaks of 4.4 at 0.8 eV, 1.3 at 2.1 eV, 1.2 at 3.9 eV and 4.4 at 6.9 eV.", "Light of 589 nm lies above the direct gap, so the index there is the real part of a complex one, which we haven't tested and which can change fast with the wavelength. The mean index doesn't rise from 656 nm to 486, where it is 1.87 and 1.78, so it has no Abbe number.", "Sunlight (AM1.5G) offers 60.8 mA/cm² above the band gap of 0.69 eV, of which a film 500 nm thick on a mirror, with no reflection at its front, absorbs 59.4. With only the radiative loss of a perfect absorber with that gap, a film's efficiency would be 22.9%. That is as uncertain as the absorption near the edge.", "The shift exceeds the gap that it corrects, so the strength of the absorption near the edge is uncertain. Where that absorption is strong, the index is uncertain too, even at long wavelengths. In a magnet one shift for all transitions is crude, and those within an ion's own shell, which colour many such crystals, are missing. If p, d or f levels of Tl form a band edge, spin–orbit coupling mixes them, which can brighten a weak or forbidden transition, though not one that parity forbids.", "The remaining notes are on the crystal's structure and ground state.", "The crystal's relaxation began in space group R-3 with 12 atoms in the primitive cell, and didn't keep that symmetry.", "The magnetic order is undecided, since the lowest states are too close to rank with confidence."]}, "run_times": {"this_property": ["HSE06 single point with band energies, 3 runs (24 atoms, 12 k-points, spin-polarised): from 58 s (bands at 8 k-points) to 94 s (bands at 7 k-points) on 32 vCPUs, summing to 3.6 min.", "PBEsol+U single point, 2 runs (24 atoms, 6 k-points, spin-polarised): 22 to 30 s each on 4 vCPUs (Intel Xeon).", "PBEsol+U search for the lowest filling of the orbitals (24 atoms, 6 k-points, spin-polarised, light settings): 3.0 min on 4 vCPUs (Intel Xeon).", "r²SCAN+U+rVV10 single point with independent-particle optics (24 atoms, 160 k-points, 40-point k-mesh for the optics, 271 bands, k·p interpolation between the k-points, spin-polarised): 2.6 min on 16 vCPUs (AMD EPYC).", "r²SCAN+U+rVV10 single point with independent-particle optics (24 atoms, 160 k-points, 1 k-point for the optics, 62 empty bands, spin-polarised): 4.4 min on 16 vCPUs (Intel Xeon).", "Together these used 4.0 vCPU-hours."]}}